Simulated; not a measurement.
{"property": "XPS core-level shifts at a defect", "host": "monoclinic HfO₂", "formula": "HfO2", "space_group": "P2_1/c", "defect": "Te on a site of O", "symbol": "Te_O(+2)", "charge": 2, "series": ["Core-level shifts of Te in monoclinic HfO₂", "Core-level shifts of the host's atoms around a guest on a site of O in monoclinic HfO₂"], "method": "Every value is calculated by DFT, and not measured, in the plane-wave PAW program VASP 6.6.1. The cell has 144 sites, on a lattice from r²SCAN in our DFT code, with one mean-value k-point, a cutoff of 410 eV and the PAW files Hf_sv_GW, O and Te_GW. The start is the lowest state of this charge in an earlier search of many sites, shapes and spins, in r²SCAN and HSE06. Its relaxation is in the meta-GGA r²SCAN, as a closed shell. That state's bonds, charges and core levels are used to choose at most three atoms, within 5.5 Å of the defect. On that structure, r²SCAN, the screened hybrid HSE06 and the GGA PBEsol give each one's binding energy as the difference of two total energies (ΔSCF), without and with a whole core hole. Its electron leaves the cell, the valence electrons relax, and the atoms and the other core electrons are held. The hole has no spin, and there is no spin–orbit coupling. Such an energy holds a constant of the PAW file, so only its shift is given, from a reference in the same supercell. Our own code aligns each cell with the perfect one by its far atoms' core levels, and takes out the potential of a charged defect's images, as Kumagai and Oba's point charges (Phys. Rev. B 89, 195205) in the crystal's calculated static permittivity. Bader charges are from critic2, with the smooth valence density summed in the whole density's basins, so they can differ from all-electron ones. The warm-ups start from neutral atoms' density, which in a charged cell draws a harmless warning from VASP's mixer (BRMIX).", "definitions": "A positive shift is to a higher binding energy. It's that between two peaks of one sample, with one Fermi level, in the limit of few defects. A defect that moves the Fermi level also moves all the peaks together, which isn't counted. A charged defect's own potential is counted, with no screening by free carriers or by a nearby defect of the other sign. The initial-state part is from the Kohn–Sham core level in the ground state, and the screening part is the rest, which is negative where the electrons screen the hole better than at the reference. The final state is the one that an SCF with a closed shell reached, and there are no satellites, widths or intensities. Few atoms lie beside a dilute defect, so a shift doesn't show that its peak could be seen. A small v is a vacancy.", "lab_check": "This method missed its lab check, whose mark was a mean miss of 25%. On 36 shifts of a host's atom with one or two known bonds changed, r²SCAN's mean miss was 0.63 eV, or 56% of the measured shifts' mean size (59% in HSE06 and 52% in PBEsol). Of the 34 that were measured at 0.3 eV or more, it gave 33 the right sign and 1 almost no shift, but it gave the smaller shift of Si–H in silicon the wrong sign. All are lines of O, C, Si, Ge or As, so no metal's line was checked, and none was measured at a lone defect in a bulk crystal. They are of the same bond at a surface, at an interface or in a film, where its strain, screening and charge differ. Our shift was too large in 13 of the 14 where our defect was charged (mostly O–H), and too small in 15 of the 22 where it was neutral. On 6 shifts between two forms of a guest, mostly in heavily doped or implanted samples, r²SCAN's mean miss was 2.55 eV (89%), with every sign right. Most of that miss is from two shifts in SiO₂ between forms of opposite charge, which it made about 2.5 times too large.", "known_error": "In our tests in r²SCAN, a cell about twice as large moved 35 shifts at 16 charged defects by a mean 0.02 eV (1.5% of their mean size) and at most 0.08, and 12 shifts at 6 neutral ones by a mean 0.04 eV (6%) and at most 0.15, at a deep defect in silicon. A cutoff of 600 eV with harder PAW files for the light elements moved 20 shifts by a mean 0.01 eV (0.7%). Like atoms' core levels in the perfect cells differ by up to 0.04 eV, and mostly by under 0.01, so a shift of under 0.1 eV means little. Searching 47 defects again, with three times the random moves, found a state that was over 0.1 eV lower at 5 of their 154 stable charges (3%), all in oxides.", "notes": ["In our tests on a few gas molecules, this PAW file for Hf, with its frozen core, made Hf 4f shifts from the HfO₂ molecule's line about 0.3 eV (19%) larger than all-electron ΔSCF's in PySCF."], "lines": [{"line": "Te 3d", "atom": "Te1", "which": "the defect's own Te", "neighbours_in_r²SCAN": "3 O at 2.17 to 2.78 Å and 8 Hf at 2.60 to 3.47 Å", "Bader_charge_in_r²SCAN_e": 0.16, "against": "the line of Te_O(0) in the same crystal", "shift_eV": {"r²SCAN": 2.5, "HSE06": 2.61, "PBEsol": 2.31}, "agreement_between_methods": "The three methods agree on the sign. They span 0.30 eV, or 12% of their mean size.", "parts_in_r²SCAN_eV": {"initial_state": 2.48, "screening": 0.02}, "alignment_and_images_included_in_r²SCAN_eV": 0.37, "reference_sites_in_r²SCAN": [{"neighbours": "4 Hf at 2.57 to 2.90 Å and 10 O at 2.70 to 3.17 Å", "Bader_charge_e": -0.77}]}, {"line": "Hf 4f", "atom": "Hf8", "which": "the Hf whose bonds the defect changes most, or one of several such, which is on or near a site of its own, 2.5 Å from the nearest part of the defect", "neighbours_in_r²SCAN": "6 O at 2.02 to 2.44 Å and 1 Te at 2.60 Å", "Bader_charge_in_r²SCAN_e": 2.46, "against": "the line of Hf in the perfect crystal", "note": "With the hole the far atoms feel only part of the charge that they do of a hole in the perfect crystal (69% in r²SCAN and 71% in PBEsol). So some charge may have fallen towards that hole, or another final state may lie close by, and this shift is less sure.", "shift_eV": {"r²SCAN": 0.05, "HSE06": 0.09, "PBEsol": 0.06}, "agreement_between_methods": "The three methods agree that it's within 0.1 eV of zero. They span 0.04 eV.", "parts_in_r²SCAN_eV": {"initial_state": 0.36, "screening": -0.31}, "alignment_and_images_included_in_r²SCAN_eV": 0.53, "reference_sites_in_r²SCAN": [{"neighbours": "7 O at 2.04 to 2.25 Å", "Bader_charge_e": 2.65}]}, {"line": "O 1s", "atom": "O3", "which": "of the O at and around the defect, the one with the largest initial-state shift, which is on or near a site of its own, 2.2 Å from the nearest part of the defect", "neighbours_in_r²SCAN": "3 Hf at 2.09 to 2.26 Å and 1 Te at 2.21 Å", "Bader_charge_in_r²SCAN_e": -1.26, "against": "the line of O on the same kind of site in the perfect crystal", "shift_eV": {"r²SCAN": 0.66, "HSE06": 0.69, "PBEsol": 0.67}, "shift_from_the_mean_line_of_all_its_sites_eV": {"r²SCAN": 0.42, "HSE06": 0.43, "PBEsol": 0.43}, "agreement_between_methods": "The three methods agree on the sign. They span 0.03 eV, or 4% of their mean size.", "parts_in_r²SCAN_eV": {"initial_state": 1.17, "screening": -0.51}, "alignment_and_images_included_in_r²SCAN_eV": 0.53, "reference_sites_in_r²SCAN": [{"share": 0.5, "neighbours": "4 Hf at 2.14 to 2.25 Å", "Bader_charge_e": -1.35, "shift_from_the_mean_eV": 0.24}, {"is_this_atom's": true, "share": 0.5, "neighbours": "3 Hf at 2.04 to 2.14 Å", "Bader_charge_e": -1.29, "shift_from_the_mean_eV": -0.24}]}], "structure_in_r²SCAN": {"shape": "One Te lies between the sites, with 3 O at 2.17 to 2.78 Å and 3 Hf at 2.60 to 2.81 Å. A 3-fold site of O is empty, 1.42 Å from the Te. The empty site of O is of kind 2 of 2, which has 3 Hf at 2.04 to 2.14 Å in the perfect crystal.", "largest_force_eV_per_Å": 0.03, "triplet_above_the_closed_shell_at_this_structure_and_k_point_eV": 2.06, "nearest_and_most_shifted_atoms": {"columns": "atom, x, y and z (Å from the defect's middle), Bader charge (e), and initial-state shift (eV; Hf 4f, O 1s and Te 3d) from its own site in the perfect crystal, or for one of the defect's own atoms from its reference", "rows": ["Te1 -0.052 -0.357 0.612 +0.16 +2.48", "O2 0.636 -2.377 0.225 -1.26 +0.97", "O3 -0.422 1.338 1.975 -1.26 +1.17", "Hf4 -0.700 -0.343 -2.572 +2.61 +0.70", "Hf5 -1.305 2.107 0.123 +2.53 +0.54", "O6 -2.112 0.885 -1.512 -1.37 +0.62", "O7 1.124 -1.259 -2.137 -1.31 +0.62", "Hf8 2.302 -0.719 -0.421 +2.46 +0.36", "O9 0.473 1.214 -3.130 -1.30 +0.47", "O10 0.601 2.856 0.272 -1.31 +0.54", "Hf11 -1.646 -0.370 2.811 +2.58 +0.47", "O12 0.075 -1.548 3.125 -1.30 +0.32", "O13 -2.318 -1.861 1.345 -1.35 +0.18", "O14 -1.735 -1.840 -1.295 -1.36 +0.53", "O15 2.592 0.796 1.037 -1.34 +0.41", "O16 -2.766 0.785 1.116 -1.35 +0.33", "O17 2.943 0.832 -1.590 -1.33 +0.69", "O18 2.977 -1.783 1.265 -1.35 +0.63", "O19 3.543 -1.958 -1.415 -1.32 +0.68", "O20 -2.237 3.470 1.305 -1.32 +0.75"]}, "references": {"Te_O(0)": "One Te lies 0.92 Å from a 3-fold site of O, with 4 Hf at 2.57 to 2.90 Å and 8 O at 2.70 to 3.01 Å. The site of O that holds Te is of kind 2 of 2, which has 3 Hf at 2.04 to 2.14 Å in the perfect crystal."}, "primitive_cell_Å": ["5.1136 0.0000 -0.0068", "0.0000 5.1816 0.0000", "-0.8647 0.0000 5.2237"], "supercell_matrix": [[-1, 2, -1], [1, 2, 1], [2, -1, -1]], "nearest_image_Å": 12.4}, "run_times": ["r²SCAN relaxation in VASP, with core levels and a triplet's single point, 2 runs (144 atoms): 703 to 1,044 s each on 16 vCPUs (AMD EPYC).", "r²SCAN relaxation of the perfect cell in VASP, with core levels and Bader charges (144 atoms): 341 s on 16 vCPUs (AMD EPYC).", "r²SCAN single point in VASP, and its Bader charges in critic2, 3 runs (144 atoms): 264 to 441 s each on 16 vCPUs (AMD EPYC).", "r²SCAN single points without a core hole and with each, in VASP, from a semilocal warm-up, 4 runs (144 atoms): 399 to 899 s each on 16 vCPUs (AMD EPYC, Intel Xeon).", "HSE06 single point without a core hole, in VASP, from a semilocal warm-up, 3 runs (144 atoms): 1,096 to 2,237 s each on 16 vCPUs (AMD EPYC, Intel Xeon).", "HSE06 single point with a core hole, in VASP, from a semilocal warm-up, 7 runs (144 atoms): 1,254 to 1,819 s each on 16 vCPUs (AMD EPYC, Intel Xeon).", "PBEsol single points without a core hole and with each, in VASP, from a semilocal warm-up, 4 runs (144 atoms): 321 to 813 s each on 16 vCPUs (AMD EPYC, Intel Xeon).", "PBEsol single point without a core hole, in VASP, from a semilocal warm-up (144 atoms): 222 s on 16 vCPUs (AMD EPYC)."]}